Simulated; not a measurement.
{"formula": "Ca2YRuO6", "space_group": "P2_1/c", "property": "magnetic ordering temperature, exchange couplings and magnons", "method": {"name": "r²SCAN linear response, with a classical Monte Carlo", "program": "The DFT code and UppASD 6.0.2", "known_error": "On insulators it came within a fifth of the measured ordering temperature for 10 of 16 in our first test, but within a quarter for only 3 of 11 in a second, where it gave 0.5 to 5 times the measured one."}, "notes": ["These values belong to the calculated collinear order, which may well not be the real one, and another order would have others.", "The spins are turned slightly, with all the electrons free to relax, and the energy is mapped on E = −Σ J e·e over pairs of unit vectors, so a positive J favours parallel spins.", "The response is on a k-mesh of 36 points, with 412 empty bands and a smearing of 0.05 eV.", "The model leaves out anisotropy, which can hold a collinear order against a small gain.", "The Curie–Weiss temperature is much rougher than an ordering temperature, and can have the wrong sign where couplings compete.", "A coupling's neighbours are the number of such pairs that an atom of its first site has, on average.", "With the same couplings, quantum spins S would have mean-field and Curie–Weiss temperatures (S + 1)/S times as large as these classical ones.", "An element's sites are numbered as they come in the structure.", "The remaining notes are on the crystal's structure and ground state.", "r²SCAN can choose the wrong magnetic order, or give one to a crystal that really has none."], "caution": "Some of these results are doubtful; see the notes after them.", "structure": {"cell": {"a": 5.54, "b": 5.765, "c": 9.664, "beta": 124.46}, "sites": [["Ca", "4e", 0.2653, 0.0569, 0.7486], ["Y", "2a", 0, 0, 0], ["Ru", "2d", 0.5, 0, 0.5], ["O", "4e", 0.159, 0.0442, 0.2686], ["O", "4e", 0.269, 0.6851, 0.0539], ["O", "4e", 0.3838, 0.2178, 0.0624]], "relaxed_in": "r²SCAN", "starting_structure": "a calculated one from the Alexandria database"}, "values": {"neel_temperature_K": null, "mean_field_temperature_K": null, "curie_weiss_temperature_K": -148, "model_keeps_the_order": false, "magnon_bandwidth_meV": null, "mean_spins_with_what_they_induce_μB": {"Ru": 2.93}, "chief_couplings": [{"pair": "Ru–Ru", "distance_Å": 5.54, "neighbours": 2, "spins": "opposed", "J_meV": -2.14}, {"pair": "Ru–Ru", "distance_Å": 5.63, "neighbours": 4, "spins": "half opposed", "J_meV": -3.99}, {"pair": "Ru–Ru", "distance_Å": 5.66, "neighbours": 4, "spins": "half opposed", "J_meV": -2.4}, {"pair": "Ru–Ru", "distance_Å": 5.76, "neighbours": 2, "spins": "opposed", "J_meV": -3.66}, {"pair": "Ru–Ru", "distance_Å": 7.99, "neighbours": 4, "spins": "parallel", "J_meV": {"from": -0.32, "to": -0.23}}]}, "ground_state": {"method": "r²SCAN", "program": "dft", "energy_above_hull_meV_per_atom": 8, "magnetic_order": "antiferromagnetic"}, "notes_on_the_results": {"notes": ["In this calculation it is an insulator. The moments on O1 (0.10 μB), O2 (0.12 μB) and O3 (0.10 μB) count as induced, and not as spins.", "All of one atom's couplings add up to: Ru +8.08 meV. In such a sum each counts as positive where it favours this order. The model fades them out between 7 and 14 Å, and each sum is of the faded ones, though the chief couplings are given whole. Pairs that the crystal's symmetry relates have different couplings in this order, which no Heisenberg model on a rigid lattice would give. The couplings are therefore averaged, and then add up to: Ru +10.7 meV. In the model, parallel spins lie 24 meV per spin above this order, with the structure held.", "Cooled in UppASD, the model ends in a spiral or canted state, 1.6 meV per spin below this order. That gain is 23.1% of the cooled state's energy. In that state the Ru–Ru pairs at 5.54 Å that are opposed in this order have a mean cosine of +1.00, and the Ru–Ru pairs at 5.63 Å that are parallel in this order have a mean cosine of −0.77. That is for the averaged couplings. With those that were calculated, a small turn lowers this order's energy markedly, so a canted state or another order may lie lower.", "In a classical Monte Carlo (UppASD) the cooled state orders at 23 K, against 53 K in mean field. Since that state isn't the collinear order that was calculated, neither of its temperatures is given as a value. Couplings from small turns may not hold so far from the calculated order, so they suggest only that turning some spins would lower it.", "In our tests this response put near neighbours' couplings up to about 4 meV too far in favour of the order that it started from. With couplings as weak as these, that can decide whether the order is stable, and raise its temperature and its magnons' energies and speeds.", "The remaining notes are on the crystal's structure and ground state.", "Without a U, the gap in r²SCAN of a compound with moments on an open d shell can be several times too narrow.", "The ground state leaves out spin–orbit coupling, which is strong on Ru, and can change or remove the moments, and with them the order and any gap."]}, "run_times": {"this_property": ["r²SCAN single point (40 atoms, 32 k-points, spin-polarised, light settings): 21 s on 16 vCPUs (AMD EPYC).", "r²SCAN single point with exchange couplings (40 atoms, 36 k-points, spin-polarised): 23 min on 16 vCPUs (AMD EPYC).", "UppASD, classical Heisenberg Monte Carlo temperature scan with the model's ground state (4 spins and 164 couplings per cell, supercells of some thousands of spins): 41 s on 16 vCPUs (AMD EPYC).", "Together these used 6.4 vCPU-hours."]}}